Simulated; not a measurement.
{"formula": "TaNb3Te8", "space_group": "P-6m2", "property": "orbital make-up of the electronic states", "method": {"name": "r²SCAN+rVV10, with Löwdin's projections of the states", "program": "our DFT code", "known_error": "In our tests on 61 crystals, our DFT code and VASP agreed within 0.05 eV on a centre and 1 point on a share nine times in ten, but another choice of orbitals often changes a share by 10 to 60% of itself, and typically moves a centre by 0.1 eV, or by 0.3 for an early metal's d and 0.7 for a metal's p."}, "notes": ["Our DFT code projects the states on free atoms' orbitals, made orthogonal by Löwdin's method, and our own script averages over energy, so counts and shares are approximate.", "A shell's centre is the mean energy of the middle 80% of its filled states, over all its element's atoms, and its marks are the means around their 10% and 90% points. Its count includes its share of the bonds, so a formally empty shell has one too.", "Energies are from the Fermi level, and states are counted down to −17 eV. A shell may have gaps between its marks, so its centre is a mean and needn't be a level. Weight in a distant band can pull a mark far out, and the centre too.", "Densities of states are of both spins, and are converged to about 5%, except beside narrow peaks and in dips. Those at the Fermi level are averaged over about 0.1 eV, so beside a steep edge they take in its tail.", "The rest of the states lies in shells that aren't named, such as most elements' outer s, or in no orbital, as between the atoms. Most metals' empty p shells aren't projected on, so their neighbours' counts and shares take in part of that weight.", "These states are calculated without spin–orbit coupling, which would split Ta 5d and Te 5p.", "The remaining notes are on the crystal's structure and ground state.", "r²SCAN+rVV10 can give a metal moments that are too large, or that the real one lacks, and can choose the wrong order."], "caution": "The crystal's structure or ground state is in some doubt; see the notes after the results.", "structure": {"cell": {"a": 3.703, "c": 27.785}, "sites": [["Ta", "1a", 0, 0, 0], ["Nb", "1d", "1/3", "2/3", 0.5], ["Nb", "2h", "1/3", "2/3", 0.2514], ["Te", "2g", 0, 0, 0.4345], ["Te", "2h", "1/3", "2/3", 0.0652], ["Te", "2i", "2/3", "1/3", 0.1855], ["Te", "2i", "2/3", "1/3", 0.3165]], "relaxed_in": "r²SCAN+rVV10", "starting_structure": "a calculated one, made by putting other elements into a structure from the Materials Project or the Crystallography Open Database and relaxing it with the learned potential PET-OMat"}, "values": {"filled_shells": {"Ta 5d": {"electrons_per_atom": 4.1, "centre_eV": -2.44, "lower_mark_eV": null, "upper_mark_eV": -0.5}, "Nb 4d": {"electrons_per_atom": 4.3, "centre_eV": -2.36, "lower_mark_eV": null, "upper_mark_eV": -0.6}, "Te 5s": {"electrons_per_atom": 1.8, "centre_eV": -11.2, "lower_mark_eV": -12.1, "upper_mark_eV": -7.4}, "Te 5p": {"electrons_per_atom": 4.2, "centre_eV": -2.83, "lower_mark_eV": -4.8, "upper_mark_eV": -1.0}}, "states_at_the_fermi_level_per_eV_per_atom": 0.45, "mean_states_per_eV_per_atom_in_ranges_from_the_fermi_level": {"−1.5 to 0 eV": 0.76, "−0.3 to 0 eV": 0.32, "0 to 0.3 eV": 0.59, "0 to 1.5 eV": 0.27}, "shares_at_the_fermi_level_percent": {"Nb 4d": 47, "Te 5p": 28, "Ta 5d": 18, "Te 5s": 2, "the rest": 6}, "states_at_the_fermi_level_per_eV_per_atom_of_its_element": {"Ta 5d": 0.97, "Nb 4d": 0.84, "Te 5s": 0.01, "Te 5p": 0.19}}, "ground_state": {"method": "r²SCAN+rVV10", "program": "our DFT code", "energy_above_hull_meV_per_atom": 11, "magnetic_order": "ferrimagnetic", "kind_of_order_is_decided_in_this_method": false}, "notes_on_the_results": {"notes": ["Part of Ta 5d lies far down, among the s bands, which pull its lower mark down to −7.0 eV, so that isn't given as a value.", "Part of Nb 4d lies far down, among the s bands, which pull its lower mark down to −6.7 eV, so that isn't given as a value.", "Within 1.5 eV of the Fermi level the density of states, per eV and atom and averaged over about 0.1 eV, is highest (1.27) at −1.40 eV. Within 1.5 eV of the Fermi level it is lowest (0.069) at +0.95 eV.", "The remaining notes are on the crystal's structure and ground state.", "The magnetic order is undecided, since the lowest states are too close to rank with confidence.", "A further run with spin–orbit coupling ended with markedly other moments than the ground state's, which may or may not be the coupling's doing."]}, "run_times": {"this_property": ["Our DFT code, r²SCAN+rVV10 single point with density of states (12 atoms, 363 k-points, 1,200-point k-mesh for the density of states, spin-polarised): 5.9 min on 16 vCPUs (AMD EPYC)."]}}